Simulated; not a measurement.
{"formula": "Sc5Sb4Te", "space_group": "I4/m", "property": "surface energy and work function", "of": {"face": "(1 1 0)", "termination": "half a plane of ScTe, with ScSb at 1.31 Å beneath it as cut"}, "method": {"name": "r²SCAN+rVV10 on a slab", "program": "our DFT code", "known_error": "In our r²SCAN tests, work functions were 0.2 eV too low on average and up to 0.7 (37 faces of 16 crystals), and five elements' mean surface energies within 21% of measurement; compounds' are untested."}, "notes": ["The surface stress is rough: in our test on one face of a metal, it went from 0.8 to 1.9 N/m with the mesh and the thickness.", "The cut leaves half of one plane on each side, and a face that ends in a whole plane can have very different values.", "The cut breaks 10.4 Sc–Sb (2.91 to 2.92 Å) and 5.2 Sc–Te (2.99 Å) bonds per nm², for the two new faces together.", "The slab is bare and stoichiometric. A learned potential (PET-OMat) chose its cut and starting positions, from which r²SCAN+rVV10 relaxed it. A reconstruction may have been missed, and no other thickness was tried.", "The values leave out spin–orbit coupling."], "values": {"surface_energy_J_per_m2": 0.99, "work_function_eV": 3.73, "tensile_surface_stress_averaged_over_directions_N_per_m": 1.0, "outer_atoms_move_out_from_slab_middle_A": {"Sc": -0.33, "Te": 0.15}}, "structure": {"cell": {"a": 9.265, "c": 5.855}, "sites": [["Sc", "2a", 0, 0, 0], ["Sc", "8h", 0.194, 0.3985, 0], ["Sb", "8h", 0.1018, 0.7014, 0], ["Te", "2b", 0, 0, 0.5]], "relaxed_in": "r²SCAN+rVV10", "starting_structure": "a guess, made by putting other elements into another crystal's structure, and relaxing or resizing it with learned potentials", "slab": {"atoms": 40, "thickness_A": 13.1, "surface_cell": {"a": 5.85, "b": 13.1, "gamma": 90.0}}}, "ground_state": {"method": "r²SCAN+rVV10", "program": "our DFT code", "energy_above_hull_meV_per_atom": 2, "magnetic_order": "none"}, "notes_on_the_results": {"notes": ["Another cut of this face gives 0.97 J/m², as the mean of its two sides.", "The remaining notes are on the crystal's structure and ground state.", "An estimate puts this formula's other structure higher. It rests on a stored DFT result in VASP's r²SCAN, shifted by a fit to the scale of our DFT code's r²SCAN+rVV10. Only the shift depends on a structure that a learned potential relaxed."]}, "run_times": {"this_property": ["The learned potential PET-OMat, first guess at the structure, which DFT may not use (10 atoms): 9 s on 4 vCPUs (AMD EPYC).", "The learned potential PET-OMat, screening and relaxations of candidate slabs, 4 runs (at most 112 atoms): from 26 s (1 face) to 2.3 min (14 faces) on 16 vCPUs, summing to 4.3 min.", "Our DFT code, r²SCAN+rVV10 relaxation in a fixed cell, 5 runs (cell with vacuum): from 26 s (30 atoms, 28 k-points, 4 steps) to 1.8 min (40 atoms, 21 k-points, 4 steps) on 16 vCPUs, summing to 5.3 min.", "Our DFT code, r²SCAN+rVV10 single point, 10 runs: from 16 s (10 atoms, 10×10×10 k-mesh) to 95 s (60 atoms, 30 k-points, cell with vacuum) on 16 vCPUs (AMD EPYC), summing to 8.7 min.", "Together these used 4.9 vCPU-hours.", "These runs were for 5 cuts of its faces together."]}}